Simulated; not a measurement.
{"formula": "CsTlI4", "space_group": "P2_1/c", "property": "band gap", "method": {"name": "HSE06, without phonons or spin–orbit coupling, but for the values that name the coupling", "program": "dft", "known_error": "In our tests on ten halides of Tl or Pb, HSE06 without spin–orbit coupling missed the measured gap by 0.3 eV on average, either way."}, "notes": ["The change that spin–orbit coupling makes to the gap is from HSE06 made self-consistent with it.", "HSE06's band edges weren't searched for again with the coupling, so its gap with that may really be narrower.", "Coordinates of k are in the reciprocal axes of the conventional cell."], "caution": "The crystal's structure or ground state is in some doubt; see the notes after the results.", "structure": {"cell": {"a": 7.224, "b": 18.66, "c": 8.445, "beta": 104.43}, "sites": [["Cs", "4e", 0.1898, 0.1322, 0.2902], ["Tl", "4e", 0.1876, 0.6276, 0.7965], ["I", "4e", 0.209, 0.1564, 0.7931], ["I", "4e", 0.2758, 0.5459, 0.0857], ["I", "4e", 0.2768, 0.5441, 0.5521], ["I", "4e", 0.3492, 0.7367, 0.3635]], "relaxed_in": "r²SCAN+rVV10", "starting_structure": "a calculated one from the Materials Project"}, "values": {"band_gap_eV": 1.98, "gap_type": "direct", "valence_top_at": "zone-boundary point k = (0.5, 0, 0)", "conduction_bottom_at": "zone-boundary point k = (0.5, 0, 0)", "least_direct_gap_eV": 1.98, "band_gap_with_spin_orbit_eV": 1.8, "gap_type_with_spin_orbit": "indirect", "least_direct_gap_with_spin_orbit_eV": 1.88}, "ground_state": {"method": "r²SCAN+rVV10", "program": "dft", "energy_above_hull_meV_per_atom": 24, "band_gap_eV": 1.39, "band_gap_with_spin_orbit_eV": 1.26, "magnetic_order": "none"}, "notes_on_the_results": {"notes": ["The remaining notes are on the crystal's structure and ground state.", "The ground state's band edges weren't searched for again with spin–orbit coupling, so its gap with that may be too wide."]}, "run_times": {"this_property": ["HSE06 single point with band energies, 2 runs (24 atoms, 6 k-points): 29 s (bands at 1 k-point) and 47 s (bands at 6 k-points) on 32 vCPUs (AMD EPYC).", "HSE06+SOC single point with band energies (24 atoms, 6 k-points, bands at 1 k-point): 2.8 min on 32 vCPUs (AMD EPYC).", "Together these used 2.1 vCPU-hours."]}}